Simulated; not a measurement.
{"material": "amorphous Si₀.₆Ge₀.₄O₂ on monolayer MoS₂", "family": "amorphous insulators on monolayer channels", "design": {"channel": "MoS2", "host": "Si", "guest": "Ge", "share": 0.4, "nitrogen": 0}, "what": "one periodic stack of amorphous Si₀.₆Ge₀.₄O₂ and monolayer MoS₂, with two interfaces", "formula": "Mo12Ge17H8O88S24Si25", "method": "A stack is periodic, with one perfect trigonal prismatic sheet of 12 formula units between the two faces of a film of the insulator. The film was melted and quenched alone by the learned potential PET-MAD, with every mass set to 25 u, and four hydrogens on each face, which extra anions balance (two H₂O in an oxide). Restraints kept it within 21 Å, the anions apart, and each hydrogen on an anion near its face. That potential, with D3's dispersion, laid the sheet on the film and set the stack's height. Then r²SCAN+rVV10 relaxed its atoms for up to about eight steps at Γ, and r²SCAN at one other k-point lined up the sheet and the film's middle by the potentials at their atoms. The insulator's edges are medians over 6 cells of the glass alone, which PET-MAD quenched and r²SCAN relaxed. They are from PBE0 with 1/ε∞ of exact exchange, in one snapshot of PET-MAD's zero-point and 300 K vibrations. The sheet is cut from the 2H crystal, as r²SCAN+rVV10 relaxes that. Its edges are the free sheet's in HSE06, each moved as spin–orbit coupling moves r²SCAN's. The code is our DFT code, but for the crystal, the spin–orbit shifts and the glass's ε∞, which are VASP's.", "check_against_measurements": {"summary": "This method failed its check, against 20 barriers for holes by photoemission on MoS₂ and WS₂ of one or more layers. A change of insulator was 1.31 eV off (root mean square), where 0.5 was allowed and predicting no change gives 1.28. The values were 1.0 eV off, and the worst, one each of TiO₂ and ZnO, 2.5 eV. Three changes of channel on silica were 0.95 eV off, against 0.57. Six conduction edges by internal photoemission were from 0.4 eV too low to 1.4 eV too high. These figures are from before hydrogen was tethered to the anions in the melt. The channel's gap, which the barrier for electrons subtracts, is unchecked, as are the density, the permittivity and the bonds.", "properties": {}}, "caveats": ["The barriers rest on the dipoles of the film's faces, which the potential and the assumed amount of hydrogen set, and the standard errors leave that out. The potential feels no long-range field, and nothing keeps a film unpolarised. So a stack's barriers are for the film's middle, between faces whose own can differ by 2 eV. An insulator that is grown on a sheet may meet it quite differently, and its screening of the sheet's gap isn't included.", "A stack has a gap if r²SCAN gives it over 0.3 eV at its one k-point. The others are averaged in, and the mean is unsound if they are the majority.", "By our own rule, a cell is partly crystallised if its cations' strongest Bragg peak is over half a perfect crystal's. Glassy ones have 0.15 to 0.4 of it, and some lie between.", "The hybrid's gaps of these glasses can miss those of real films by about 2 eV either way. Silica's is 9.9 eV against a measured 8.9 (Afanas'ev and Stesmans, 2000).", "The quick quench leaves defects in some films, such as molecules of water, or silicon with under four anions."], "against_photoemission": "This very pair wasn't compared. In the check's SiO₂ on monolayer MoS₂, the insulator's conduction edge over the channel's valence edge is 1.41 eV above one group's measured value. In the check's SiO₂ on multilayer MoS₂, the insulator's conduction edge over the channel's valence edge is 0.97 eV above one group's measured value. This design may miss by another amount.", "this_stack": {"electron_barrier_ev": 3.988, "hole_barrier_ev": 2.467, "r2scan_gap_at_one_k_point_ev": 0.019}, "mean_of_all_stacks": {"electron_barrier_ev": 2.723, "hole_barrier_ev": 3.731, "percent_with_a_gap": 62.5}, "partly_crystallised": false, "strongest_bragg_peak_of_the_cations": 0.304, "closest_pair_across_without_hydrogen": {"atoms": "S–O", "angstrom": 2.75}, "hydrogens_on_no_anion": 0, "oxygens_with_two_or_more_hydrogens": 1, "silicons_with_under_four_anions": 0, "quench_ps": 14.1, "structure_from_learned_potential": {"lattice_angstrom": [[11.0, 0.0, 0.0], [-5.5, 9.526, 0.0], [0.0, 0.0, 27.331]], "sites_fractional": [["Mo", 0.1677, 0.6478, 0.0665], ["S", 0.8333, 0.3146, 0.0089], ["S", 0.835, 0.3162, 0.1226], ["Mo", 0.3342, 0.9812, 0.0665], ["S", 0.0017, 0.6479, 0.009], ["S", 0.9996, 0.6483, 0.1228], ["Mo", 0.1671, 0.1482, 0.0657], ["S", 0.8332, 0.8148, 0.0084], ["S", 0.8315, 0.8119, 0.1215], ["Mo", 0.334, 0.4819, 0.0658], ["S", 0.0002, 0.148, 0.0086], ["S", 0.0011, 0.1505, 0.1219], ["Mo", 0.501, 0.8141, 0.0676], ["S", 0.1682, 0.4828, 0.0089], ["S", 0.1669, 0.4805, 0.1229], ["Mo", 0.5009, 0.315, 0.0659], ["S", 0.1678, 0.9811, 0.009], ["S", 0.1658, 0.9811, 0.1224], ["Mo", 0.6657, 0.6468, 0.0652], ["S", 0.3342, 0.3152, 0.0088], ["S", 0.3336, 0.3155, 0.1224], ["Mo", 0.8333, 0.9813, 0.0657], ["S", 0.4999, 0.6494, 0.0093], ["S", 0.5008, 0.6462, 0.1233], ["Mo", 0.6677, 0.1479, 0.0662], ["S", 0.337, 0.815, 0.011], ["S", 0.3333, 0.815, 0.1242], ["Mo", 0.8338, 0.4815, 0.0657], ["S", 0.5007, 0.1474, 0.0093], ["S", 0.5017, 0.1492, 0.1229], ["Mo", 1.0, 0.8141, 0.0654], ["S", 0.6672, 0.481, 0.0086], ["S", 0.6675, 0.4819, 0.1226], ["Mo", 0.0009, 0.3157, 0.0653], ["S", 0.6647, 0.9793, 0.0099], ["S", 0.6688, 0.9826, 0.1237], ["O", 0.174, 0.342, 0.504], ["Ge", 0.2113, 0.4185, 0.2739], ["Ge", 0.0853, 0.9005, 0.6139], ["O", 0.4561, 0.4794, 0.3511], ["O", 0.6956, 0.9291, 0.3431], ["Si", 0.6395, 0.9915, 0.3006], ["O", 0.5138, 0.4776, 0.7719], ["O", 0.4833, 0.3654, 0.4777], ["O", 0.2486, 0.7798, 0.2887], ["O", 0.3219, 0.0206, 0.3328], ["Si", 0.6894, 0.8775, 0.3995], ["O", 0.323, 0.0774, 0.9042], ["O", 0.1305, 0.6467, 0.4144], ["O", 0.2559, 0.6182, 0.5055], ["O", 0.2357, 0.7555, 0.7512], ["O", 0.0165, 0.2976, 0.4189], ["O", 0.0496, 0.2042, 0.7263], ["O", 0.7909, 0.0278, 0.7557], ["Si", 0.6314, 0.603, 0.7379], ["O", 0.1767, 0.4241, 0.3357], ["O", 0.888, 0.1365, 0.5013], ["O", 0.3747, 0.755, 0.6723], ["Si", 0.1937, 0.8797, 0.311], ["O", 0.973, 0.9752, 0.2054], ["Si", 0.9844, 0.9364, 0.2628], ["O", 0.926, 0.5313, 0.5769], ["Si", 0.0109, 0.5771, 0.6268], ["O", 0.4993, 0.2808, 0.3058], ["O", 0.1278, 0.9287, 0.266], ["Ge", 0.226, 0.7254, 0.4668], ["O", 0.6562, 0.9825, 0.4309], ["Si", 0.8088, 0.907, 0.6213], ["Ge", 0.9748, 0.6458, 0.385], ["O", 0.1951, 0.0012, 0.5667], ["O", 0.737, 0.3191, 0.7428], ["O", 0.1879, 0.3864, 0.7974], ["Ge", 0.844, 0.6148, 0.8126], ["O", 0.1479, 0.0265, 0.6608], ["O", 0.0279, 0.6987, 0.8144], ["O", 0.7142, 0.1747, 0.8271], ["O", 0.8448, 0.7931, 0.2757], ["Si", 0.1652, 0.8204, 0.7873], ["O", 0.3297, 0.1494, 0.2067], ["O", 0.1272, 0.9234, 0.7566], ["O", 0.4712, 0.5623, 0.5193], ["O", 0.946, 0.4171, 0.4959], ["Ge", 0.0164, 0.3774, 0.3655], ["O", 0.7295, 0.6887, 0.4936], ["O", 0.6181, 0.5271, 0.5842], ["Ge", 0.2906, 0.5776, 0.6561], ["O", 0.9875, 0.9173, 0.4918], ["O", 0.772, 0.0632, 0.9023], ["Ge", 0.0098, 0.304, 0.4819], ["O", 0.2981, 0.5921, 0.2514], ["Ge", 0.2428, 0.0386, 0.712], ["O", 0.585, 0.0948, 0.3218], ["O", 0.5052, 0.993, 0.8852], ["Ge", 0.1833, 0.3068, 0.8541], ["O", 0.8655, 0.9739, 0.6755], ["O", 0.8085, 0.0354, 0.5943], ["O", 0.7858, 0.6281, 0.7544], ["O", 0.4981, 0.2089, 0.3943], ["O", 0.0481, 0.2961, 0.2474], ["Si", 0.5714, 0.6009, 0.6247], ["O", 0.1558, 0.7964, 0.5067], ["Si", 0.8626, 0.789, 0.46], ["O", 0.3669, 0.9873, 0.6987], ["O", 0.5264, 0.2355, 0.8032], ["O", 0.6379, 0.901, 0.8292], ["Si", 0.3625, 0.7284, 0.2887], ["Si", 0.4788, 0.4159, 0.301], ["O", 0.9471, 0.4858, 0.3553], ["O", 0.6543, 0.7716, 0.6222], ["O", 0.3157, 0.2634, 0.8375], ["Si", 0.3729, 0.8495, 0.7166], ["Ge", 0.7898, 0.6202, 0.2938], ["Si", 0.4792, 0.1504, 0.3397], ["O", 0.0073, 0.4152, 0.743], ["O", 0.2778, 0.0834, 0.4652], ["O", 0.6145, 0.5371, 0.2728], ["Ge", 0.7594, 0.0993, 0.5454], ["O", 0.3197, 0.5136, 0.4233], ["Si", 0.3419, 0.9519, 0.8817], ["Si", 0.8701, 0.3587, 0.7076], ["O", 0.072, 0.801, 0.3497], ["Si", 0.6432, 0.8914, 0.7698], ["O", 0.7655, 0.2548, 0.5639], ["O", 0.5582, 0.1339, 0.4786], ["Si", 0.8349, 0.4096, 0.5371], ["O", 0.2555, 0.4705, 0.7077], ["O", 0.7876, 0.6843, 0.8591], ["O", 0.5698, 0.7143, 0.4046], ["O", 0.599, 0.9607, 0.5248], ["O", 0.3868, 0.6814, 0.3418], ["O", 0.4034, 0.5474, 0.6217], ["Si", 0.1265, 0.3696, 0.7428], ["Si", 0.6931, 0.2934, 0.8], ["Si", 0.888, 0.104, 0.7083], ["O", 0.8826, 0.5588, 0.2588], ["O", 0.2476, 0.8078, 0.9129], ["Si", 0.5465, 0.9815, 0.4708], ["O", 0.5116, 0.8606, 0.2707], ["Ge", 0.418, 0.2992, 0.7841], ["O", 0.6289, 0.7448, 0.7529], ["O", 0.8993, 0.4828, 0.6701], ["O", 0.3252, 0.2124, 0.7319], ["Si", 0.4287, 0.5933, 0.3798], ["O", 0.6052, 0.5669, 0.6807], ["O", 0.8273, 0.8757, 0.4185], ["Ge", 0.1573, 0.9553, 0.5044], ["Ge", 0.458, 0.2058, 0.4566], ["O", 0.9138, 0.8563, 0.6006], ["Ge", 0.6099, 0.5168, 0.5169], ["O", 0.3946, 0.8647, 0.4516], ["O", 0.2862, 0.9182, 0.8259], ["O", 0.0802, 0.7463, 0.6352], ["O", 0.7225, 0.4409, 0.513], ["O", 0.5163, 0.9069, 0.7475], ["O", 0.7706, 0.0717, 0.2608], ["O", 0.9003, 0.2312, 0.3306], ["O", 0.8034, 0.605, 0.3559], ["O", 0.1346, 0.5361, 0.6271], ["Si", 0.655, 0.0343, 0.8606], ["O", 0.7846, 0.441, 0.8292], ["Ge", 0.3187, 0.506, 0.4878], ["O", 0.9958, 0.0661, 0.2948], ["O", 0.3355, 0.3634, 0.2672], ["Si", 0.9305, 0.167, 0.2828], ["O", 0.8439, 0.2117, 0.6833], ["O", 0.9265, 0.6956, 0.4389], ["H", 0.881, 0.9616, 0.1989], ["H", 0.2681, 0.0644, 0.2247], ["H", 0.9091, 0.5087, 0.2818], ["H", 0.3308, 0.2233, 0.2264], ["H", 0.1535, 0.7506, 0.9007], ["H", 0.3323, 0.1493, 0.8811], ["H", 0.8024, 0.1462, 0.9218], ["H", 0.7694, 0.7569, 0.848]]}, "structure_after_r2scan": {"lattice_angstrom": [[11.0, 0.0, 0.0], [-5.5, 9.526, 0.0], [0.0, 0.0, 27.331]], "sites_fractional": [["Mo", 0.1623, 0.6072, 0.0696], ["S", 0.8265, 0.2739, 0.0117], ["S", 0.8287, 0.2742, 0.1257], ["Mo", 0.328, 0.9409, 0.0698], ["S", 0.9961, 0.6079, 0.0124], ["S", 0.9948, 0.6074, 0.1263], ["Mo", 0.1618, 0.107, 0.0685], ["S", 0.828, 0.7734, 0.0118], ["S", 0.8266, 0.772, 0.125], ["Mo", 0.3284, 0.4409, 0.0685], ["S", 0.9944, 0.1069, 0.0111], ["S", 0.9958, 0.1107, 0.1242], ["Mo", 0.4948, 0.7733, 0.0705], ["S", 0.1622, 0.4423, 0.0116], ["S", 0.161, 0.4392, 0.1256], ["Mo", 0.494, 0.2729, 0.0689], ["S", 0.1619, 0.94, 0.0122], ["S", 0.1604, 0.9414, 0.1262], ["Mo", 0.6613, 0.6058, 0.0687], ["S", 0.3284, 0.2737, 0.0114], ["S", 0.3276, 0.2741, 0.125], ["Mo", 0.8283, 0.9411, 0.0687], ["S", 0.4951, 0.6085, 0.0123], ["S", 0.4947, 0.6051, 0.1263], ["Mo", 0.6614, 0.1067, 0.0691], ["S", 0.3303, 0.7742, 0.014], ["S", 0.3277, 0.7736, 0.1273], ["Mo", 0.8286, 0.4413, 0.0691], ["S", 0.4939, 0.1057, 0.0122], ["S", 0.4956, 0.1079, 0.1261], ["Mo", 0.9945, 0.7739, 0.0691], ["S", 0.6614, 0.4396, 0.0119], ["S", 0.6611, 0.4398, 0.126], ["Mo", 0.994, 0.2745, 0.0679], ["S", 0.6597, 0.9389, 0.0128], ["S", 0.663, 0.9414, 0.1267], ["O", 0.1776, 0.3554, 0.5011], ["Ge", 0.2133, 0.4255, 0.2709], ["Ge", 0.0834, 0.9093, 0.6159], ["O", 0.4588, 0.4969, 0.3473], ["O", 0.6973, 0.9441, 0.3417], ["Si", 0.6375, 0.0027, 0.2992], ["O", 0.5186, 0.4912, 0.7713], ["O", 0.4871, 0.3735, 0.4785], ["O", 0.2448, 0.7911, 0.2861], ["O", 0.3191, 0.0314, 0.3311], ["Si", 0.6899, 0.8908, 0.3978], ["O", 0.3144, 0.0864, 0.9026], ["O", 0.1344, 0.6643, 0.4166], ["O", 0.2627, 0.6337, 0.5055], ["O", 0.2397, 0.768, 0.7498], ["O", 0.0122, 0.3099, 0.4166], ["O", 0.0504, 0.2118, 0.7224], ["O", 0.796, 0.0412, 0.7566], ["Si", 0.6336, 0.618, 0.7366], ["O", 0.1807, 0.4188, 0.3334], ["O", 0.891, 0.1508, 0.4986], ["O", 0.3774, 0.7653, 0.671], ["Si", 0.1908, 0.8906, 0.3095], ["O", 0.9416, 0.9549, 0.2084], ["Si", 0.9729, 0.9409, 0.2663], ["O", 0.928, 0.5452, 0.5767], ["Si", 0.0118, 0.5881, 0.6272], ["O", 0.4977, 0.2917, 0.3055], ["O", 0.1179, 0.9354, 0.2658], ["Ge", 0.2302, 0.7425, 0.4689], ["O", 0.6569, 0.9945, 0.4299], ["Si", 0.8079, 0.9168, 0.6197], ["Ge", 0.9837, 0.6573, 0.3844], ["O", 0.1917, 0.014, 0.5687], ["O", 0.7405, 0.3316, 0.7433], ["O", 0.1897, 0.387, 0.7942], ["Ge", 0.8475, 0.6307, 0.8093], ["O", 0.1403, 0.0313, 0.6637], ["O", 0.0296, 0.7064, 0.8123], ["O", 0.7198, 0.1915, 0.8284], ["O", 0.8398, 0.8052, 0.2884], ["Si", 0.1715, 0.8302, 0.7882], ["O", 0.3371, 0.1362, 0.2102], ["O", 0.1412, 0.9441, 0.761], ["O", 0.4772, 0.5777, 0.5154], ["O", 0.9535, 0.4342, 0.4952], ["Ge", 0.0236, 0.388, 0.3618], ["O", 0.7321, 0.697, 0.4911], ["O", 0.6162, 0.5369, 0.5828], ["Ge", 0.2914, 0.5885, 0.6546], ["O", 0.9896, 0.9299, 0.4908], ["O", 0.7639, 0.0771, 0.907], ["Ge", 0.0128, 0.3186, 0.4796], ["O", 0.2941, 0.6012, 0.2505], ["Ge", 0.2461, 0.0504, 0.7127], ["O", 0.5826, 0.1055, 0.3204], ["O", 0.5107, 0.0153, 0.8886], ["Ge", 0.1709, 0.2934, 0.8486], ["O", 0.8539, 0.978, 0.675], ["O", 0.8218, 0.0509, 0.5917], ["O", 0.788, 0.6394, 0.7508], ["O", 0.4947, 0.2161, 0.3938], ["O", 0.0485, 0.3061, 0.2442], ["Si", 0.5696, 0.6144, 0.6224], ["O", 0.1562, 0.8084, 0.5092], ["Si", 0.8663, 0.8039, 0.4583], ["O", 0.3673, 0.9978, 0.6966], ["O", 0.5278, 0.245, 0.8024], ["O", 0.6343, 0.9178, 0.8291], ["Si", 0.3577, 0.7383, 0.2874], ["Si", 0.4809, 0.4278, 0.2984], ["O", 0.9814, 0.5164, 0.3486], ["O", 0.6512, 0.7846, 0.6171], ["O", 0.3209, 0.2746, 0.8367], ["Si", 0.376, 0.8615, 0.7149], ["Ge", 0.7922, 0.6289, 0.2959], ["Si", 0.4764, 0.1602, 0.3387], ["O", 0.0099, 0.4227, 0.7416], ["O", 0.2799, 0.0919, 0.4667], ["O", 0.6216, 0.5452, 0.2713], ["Ge", 0.7664, 0.1132, 0.5442], ["O", 0.32, 0.5247, 0.4211], ["Si", 0.3451, 0.9647, 0.8839], ["Si", 0.871, 0.368, 0.7073], ["O", 0.0714, 0.8126, 0.3494], ["Si", 0.6455, 0.9065, 0.7699], ["O", 0.7716, 0.2687, 0.5623], ["O", 0.5652, 0.1493, 0.4781], ["Si", 0.8419, 0.4244, 0.5365], ["O", 0.2585, 0.4813, 0.7059], ["O", 0.8045, 0.7189, 0.8533], ["O", 0.5691, 0.7279, 0.4019], ["O", 0.6048, 0.9746, 0.5244], ["O", 0.3762, 0.6901, 0.3412], ["O", 0.4015, 0.5579, 0.6185], ["Si", 0.1285, 0.3764, 0.7398], ["Si", 0.6957, 0.3074, 0.8003], ["Si", 0.886, 0.1125, 0.7072], ["O", 0.8956, 0.5904, 0.2569], ["O", 0.2593, 0.8288, 0.9198], ["Si", 0.551, 0.9956, 0.4708], ["O", 0.509, 0.8694, 0.2703], ["Ge", 0.4226, 0.3125, 0.7829], ["O", 0.6323, 0.758, 0.7556], ["O", 0.8996, 0.4926, 0.6699], ["O", 0.3301, 0.2263, 0.7306], ["Si", 0.4278, 0.6063, 0.3773], ["O", 0.6034, 0.5868, 0.6792], ["O", 0.8274, 0.8874, 0.4171], ["Ge", 0.158, 0.9675, 0.5066], ["Ge", 0.4587, 0.2135, 0.4563], ["O", 0.9112, 0.8607, 0.6018], ["Ge", 0.6118, 0.5262, 0.5162], ["O", 0.3964, 0.8819, 0.4526], ["O", 0.2916, 0.9141, 0.8288], ["O", 0.0821, 0.7567, 0.6364], ["O", 0.7305, 0.4578, 0.5114], ["O", 0.5211, 0.9212, 0.745], ["O", 0.7675, 0.082, 0.2588], ["O", 0.8981, 0.2483, 0.3269], ["O", 0.8042, 0.5938, 0.3571], ["O", 0.1341, 0.5454, 0.6263], ["Si", 0.6559, 0.0508, 0.8621], ["O", 0.7816, 0.4571, 0.8285], ["Ge", 0.321, 0.5204, 0.4855], ["O", 0.9945, 0.0812, 0.2937], ["O", 0.3424, 0.3775, 0.2623], ["Si", 0.9282, 0.1802, 0.2801], ["O", 0.8408, 0.2199, 0.6827], ["O", 0.9291, 0.7091, 0.4373], ["H", 0.8508, 0.9474, 0.2046], ["H", 0.256, 0.0577, 0.2255], ["H", 0.94, 0.5511, 0.2772], ["H", 0.343, 0.2177, 0.2263], ["H", 0.1602, 0.7757, 0.9131], ["H", 0.3345, 0.1627, 0.8798], ["H", 0.858, 0.1004, 0.8985], ["H", 0.7312, 0.7364, 0.8422]]}, "definitions": "The barrier for holes is the channel's valence edge less the insulator's, and that for electrons is the insulator's conduction edge less the channel's. By our own rule, the glass's valence edge passes over one filled level for every 20 anions, which in oxides usually puts it 0.2 to 0.7 eV under the highest, and with nitrogen can put it further. Its conduction edge passes over up to as many empty levels that are spread over fewer than ten atoms.", "run_times": ["r²SCAN and HSE06 on the channel in our DFT code, 2 runs (3 to 12 atoms): 8 to 30 s each on 16 vCPUs (AMD EPYC, Intel Xeon).", "melt, quench and vibrations of the glass with PET-MAD, 6 runs (114 atoms): 1,279 to 2,424 s each on 4 vCPUs (AMD EPYC, Intel Xeon).", "r²SCAN relaxation of the glass in our DFT code, 6 runs (114 atoms): 92 to 279 s each on 16 vCPUs (AMD EPYC, Intel Xeon).", "levels of the glass in our DFT code, once with HSE06 and twice with dielectric-dependent PBE0, 6 runs (114 atoms): 265 to 495 s each on 16 vCPUs (AMD EPYC, Intel Xeon).", "melt and quench of the film with PET-MAD, 16 runs (138 atoms): 881 to 2,428 s each on 4 vCPUs (AMD EPYC, Intel Xeon).", "relaxation of the sheet on the film with PET-MAD and D3, 16 runs (174 atoms): 375 to 649 s each on 4 vCPUs (AMD EPYC, Intel Xeon).", "r²SCAN+rVV10 relaxation of the stack in our DFT code, 16 runs (174 atoms): 62 to 186 s each on 16 vCPUs (AMD EPYC, Intel Xeon)."]}